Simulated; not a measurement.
{"formula": "Zr3Pd4In2", "space_group": "P-3m1", "property": "Bader charges", "method": {"name": "r²SCAN, with Bader's analysis of the density", "program": "our DFT code", "known_error": "In our tests on over 100 crystals, our DFT code's and VASP's mean charges of an element differed by 0.01 e in the median, and by about 0.3 e at most, in perchlorates, where our DFT code's match a calculation with all the electrons."}, "notes": ["Sites are numbered by element in the order of the structure's list, and are given only where an element's atoms differ by 0.05 e or more.", "A Bader charge is not an oxidation state: in a salt it's usually smaller, and in an alloy it also counts how the atoms share the space.", "Our own script averages the atoms' charges, and gives any maximum of the density on a bond between two like atoms of a non-metal or metalloid to those atoms.", "Electrons between the atoms, as in an electride, count as an atom's unless the density has a maximum there."], "structure": {"cell": {"a": 4.649, "c": 8.819}, "sites": [["Zr", "1a", 0, 0, 0], ["Zr", "2d", "1/3", "2/3", 0.4175], ["Pd", "2c", 0, 0, 0.3399], ["Pd", "2d", "1/3", "2/3", 0.0867], ["In", "2d", "1/3", "2/3", 0.776]], "relaxed_in": "r²SCAN", "starting_structure": "a calculated one from the Alexandria database"}, "values": {"mean_charges_e": {"Zr": 1.45, "Pd": -1.1, "In": 0.02}, "charges_of_unlike_sites_e": {"Zr1": 1.74, "Zr2": 1.3, "Pd1": -1.23, "Pd2": -0.96}, "mean_basin_volumes_Å3": {"Zr": 14.8, "Pd": 20.6, "In": 19.1}}, "ground_state": {"method": "r²SCAN", "program": "our DFT code", "energy_above_hull_meV_per_atom": 68, "magnetic_order": "none"}, "run_times": {"this_property": ["Our DFT code, r²SCAN single point with Bader charges (9 atoms, 648 k-points): 38 s on 4 vCPUs (Intel Xeon)."]}}